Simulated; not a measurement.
{"formula": "K2LiScBr6", "space_group": "Fm-3m", "property": "relaxed structure and formation energy", "method": {"name": "r²SCAN+rVV10", "program": "dft"}, "notes": ["A learned potential took the relaxation's first steps, and DFT finished it. No distortion of lower symmetry was looked for, except any that an order of spins or orbitals brings, so the crystal may be unstable against one.", "The hull is built from a list of measured and predicted phases of these elements, in the same method. Most of those were relaxed by a learned potential and then loosely by DFT, which in a few left the potential's cell as it was.", "In our tests the cohesive energies of 22 transition metals missed by 0.4 eV per atom on average, and a compound carries its elements' errors in proportion.", "The formation energy is relative to bcc K, bcc Li, hcp Sc (ferromagnetic in r²SCAN+rVV10, unlike the real metal; the moments lower that metal by about 40 meV per Sc atom) and solid Br₂.", "The gap of a halide in r²SCAN+rVV10 is typically 25 to 35% too narrow, by our tests."], "structure": {"cell": {"a": 10.553}, "sites": [["K", "8c", 0.25, 0.25, 0.25], ["Li", "4a", 0, 0, 0], ["Sc", "4b", 0.5, 0.5, 0.5], ["Br", "24e", 0.2514, 0, 0]], "relaxed_in": "r²SCAN+rVV10", "before_relaxation": {"source": "a calculated one from the Alexandria database", "space_group": "Fm-3m", "cell": {"a": 10.751}, "sites": [["K", "8c", 0.25, 0.25, 0.25], ["Li", "4a", 0, 0, 0], ["Sc", "4b", 0.5, 0.5, 0.5], ["Br", "24e", 0.2532, 0, 0]]}}, "values": {"formation_energy_eV_per_atom": -1.918, "energy_above_hull_meV_per_atom": 28, "cohesive_energy_eV_per_atom": 3.57, "band_gap_eV": 3.36, "gap_is_direct": true, "least_direct_gap_eV": 3.36, "density_g_per_cm3": 3.45, "volume_Å3_per_atom": 29.38, "magnetic_order": "none", "dimensions_of_bonding": 3, "is_polar": false, "nearest_neighbours_Å": {"Sc–Br": 2.62, "Li–Br": 2.65, "K–Br": 3.73}, "neighbours": {"K": "12 Br at 3.73 Å [KBr₁₂ cuboctahedron]", "Li": "6 Br at 2.65 Å [LiBr₆ octahedron]", "Sc": "6 Br at 2.62 Å [ScBr₆ octahedron]", "Br": "1 Sc at 2.62 Å, 1 Li at 2.65 Å and 4 K at 3.73 Å"}, "lowest_mixture_of_other_formulas": [{"formula": "K3ScBr6", "space_group": "P2_1/c", "share_of_atoms": 0.667, "formation_energy_eV_per_atom": -2.0, "structure_is_by_analogy": true}, {"formula": "LiBr", "space_group": "Fm-3m", "share_of_atoms": 0.2, "formation_energy_eV_per_atom": -1.736, "structure_is_from": "the Materials Project"}, {"formula": "ScBr3", "space_group": "R-3", "share_of_atoms": 0.133, "formation_energy_eV_per_atom": -1.954, "structure_is_by_analogy": true}], "energy_above_that_mixture_meV_per_atom": 24}, "notes_on_the_results": {"notes": ["Through its 6 Br, Li shares corners with 6 Sc. Through its 6 Br, Sc shares corners with 6 Li. That count leaves out K.", "The crystal lies 28 meV per atom above another structure of this formula, one from OQMD in space group P2_1/c. That structure has a formation energy of −1.945 eV per atom and 28.6 Å³ per atom, and is listed with 20 atoms in its primitive cell. On its own mesh of k-points, that structure's gap is 3.7 eV in r²SCAN+rVV10.", "No moments survive from a start with parallel spins.", "The band gap is direct, at Γ."], "on_the_method": {"known_error": "On compounds with a large volume per atom in our tests, it missed measured formation enthalpies by 0.06 eV per atom and volumes by 1.7% on average. Its competing phases and elements may have used any of our builds. Put on one zero, their energies agreed within 0.13 meV per atom in nine of ten, but about one magnetic run in fifty ended in another state."}}, "run_times": {"relaxation_and_ground_state": ["The learned potential PET-MAD, first guess at the structure, which DFT may not use (10 atoms): 10 s on 4 vCPUs (AMD EPYC).", "r²SCAN+rVV10 single point (10 atoms, 3×3×3 k-mesh, spin-polarised): 10 s on 4 vCPUs (Intel Xeon).", "r²SCAN+rVV10 relaxation (10 atoms, 3×3×3 k-mesh, 5 steps): 13 s on 4 vCPUs (Intel Xeon).", "r²SCAN+rVV10 relaxation (10 atoms, 5×5×5 k-mesh, 2 steps): 6 s on 16 vCPUs (Intel Xeon).", "r²SCAN+rVV10 single point with band energies, 2 runs (10 atoms, 3×3×3 k-mesh): 8 s (bands at 2 k-points) and 13 s (bands at 20 k-points) on 4 vCPUs (Intel Xeon).", "Together these used 5.2 vCPU-minutes."]}}